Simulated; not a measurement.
{"formula": "SrBiO2Br", "space_group": "Cmcm", "property": "point defect", "of": {"defect": "Bi on Sr's site"}, "method": {"name": "HSE06 supercell at one k-point, with the atoms held where r²SCAN left them after a search in PBEsol, and corrected for its size", "program": "VASP 6.6.1, with our DFT code for the band gap and the permittivities, and pydefect 0.10.1 for the correction"}, "notes": ["Charges from +3 to −3 were calculated, in a supercell of 60 atoms whose images lie 11.3 Å apart. There, at one mean-value k-point, away from Γ, VASP relaxed 24 defect structures with PBEsol, and then, with r²SCAN, the best at each charge that the defect held. A relaxation stops, often at its first step in the second functional, once it is predicted to gain under 4 meV more in the first or 8 meV in the second, and that gain is counted. One that runs out of steps may have up to 50 meV left. The size correction (after Kumagai and Oba) uses a static permittivity of 9.1 to 16.6 by axis.", "Only the nearest neighbours are listed, so longer bonds may be left out.", "The remaining notes are on the crystal's structure and ground state.", "With spin–orbit coupling a gap in r²SCAN is usually too narrow, so it needn't be nearer the real one than the gap without."], "caution": "Some of these results are doubtful; see the notes after them.", "structure": {"cell": {"a": 5.8, "b": 12.925, "c": 5.674}, "sites": [["Sr", "4c", 0, 0.1029, 0.25], ["Bi", "4c", 0, 0.4217, 0.25], ["O", "8e", 0.268, 0, 0], ["Br", "4c", 0, 0.7555, 0.25]], "relaxed_in": "r²SCAN", "starting_structure": "a measured one from the Crystallography Open Database"}, "values": {"host_band_gap_eV": 4.25, "stable_charges": [1, 0, -3], "further_charges_may_be_stable": true, "transition_levels": [{"charges": "+1/0", "above_valence_band_eV": 3.54, "below_conduction_band_eV": 0.72}, {"charges": "0/-3", "above_valence_band_eV": 3.81, "below_conduction_band_eV": 0.44}]}, "ground_state": {"method": "r²SCAN", "program": "our DFT code", "energy_above_hull_meV_per_atom": 0, "magnetic_order": "none"}, "notes_on_the_results": {"notes": ["VASP then ran HSE06 on six of the defect's structures and on the perfect cell, with the atoms held. Those are the states that were stable in r²SCAN or might become so, and the hybrid hasn't tested any other charge. The valence-band top is the perfect cell's highest level, moved by r²SCAN's step from its k-point to the true top, and the gap of 4.3 eV is HSE06's by our DFT code. These values leave out spin–orbit coupling, which narrows the ground state's gap by 0.23 eV.", "As the Fermi level rises through the gap, the defect's charge goes from +1 to 0, then −3. (+1/0) lies 3.54 eV above the valence-band top and 0.72 eV below the conduction-band bottom. (0/−3) lies 3.81 eV above the valence-band top and 0.44 eV below the conduction-band bottom. It takes more than one electron at once (negative U), and there the charge −1 lies 0.06 eV higher and −2 lies 0.30 eV higher.", "Counting from the valence-band top, the study from r²SCAN's energies, in the same gap, has (+1/0) at 3.21 eV; (0/−3) unsettled at 3.97 eV. That study's energy at a charge of 0 isn't plain r²SCAN's, whose self-interaction tends to spread a carrier. The trapped electron's energy is taken from its orbital, as calculated in the same structure without that carrier. Not all of that study's levels are settled.", "At a charge of +1, it has 4 O at 2.24 Å and 2 Br at 3.56 Å, where Sr had 4 O at 2.49 Å and 4 Br at 3.38 to 3.51 Å (of which 2 Br are now 3.72 Å away), and lies 0.3 Å off the site. At a charge of 0, with one unpaired electron and 58% of the atoms' spin on one Bi, it has 4 O at 2.32 Å, where Sr had 4 O at 2.49 Å and 4 Br at 3.38 to 3.51 Å (of which 4 Br are now 3.72 to 3.88 Å away), and lies 0.4 Å off the site. At a charge of −3, it has 1 O at 2.47 Å and 1 Br at 2.91 Å, where Sr had 4 O at 2.49 Å and 4 Br at 3.38 to 3.51 Å (of which 3 O are now 3.06 to 3.80 Å away and 3 Br are now 3.74 to 4.57 Å away), and lies 1.3 Å off the site, and one O atom has moved 0.8 Å away from the defect's site.", "With self-interaction taken out, the study in r²SCAN traps an electron 1.04 eV from the conduction-band bottom, at a charge of 0. Methods can differ by half an eV or more on such a carrier, even on one structure.", "In the study in r²SCAN, the last electron at a charge of −3 is bound hardly more deeply, if at all, than one that traps itself in the perfect crystal, which gains 0.17 eV with its self-interaction avoided. So it may belong or pass to the host, and that charge may not be stable. In such a compound of Bi, HSE06's gap may be too wide as well as too narrow, and the levels' depths err with it.", "The remaining notes are on the crystal's structure and ground state.", "Without spin–orbit coupling, a wide gap in r²SCAN of an oxide of Bi is typically within about 10% of the measured edge of absorption."], "on_the_method": {"known_error": "This sort of defect wasn't checked systematically, but donors' levels deeper than 0.1 eV were 0.3 eV from measured ones on average, and anion vacancies' 0.5 eV."}}, "run_times": {"this_property": ["Our DFT code, r²SCAN single point (10 atoms, 48 k-points): 7 s on 4 vCPUs (AMD EPYC).", "Our DFT code, HSE06 single point with band energies (10 atoms, 36 k-points, bands at 2 k-points): 43 s on 16 vCPUs (Intel Xeon).", "Our DFT code, r²SCAN single point with band energies (10 atoms, 90 k-points, bands at 4 k-points): 9 s on 4 vCPUs (Intel Xeon).", "Our DFT code, r²SCAN DFPT Γ-point phonons, permittivity and Born charges with their ground state (10 atoms, 48 k-points, further k-points of its own for the field's response): 22 s on 16 vCPUs (AMD EPYC).", "pydefect, finite-size charge corrections, 39 runs: 1 to 3 s each on 4 vCPUs (AMD EPYC), summing to 85 s.", "Its runs, timed or not, include those on the perfect crystal, and the semilocal search for the defect's structures."]}}